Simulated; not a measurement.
{"formula": "LaMnC2", "space_group": "Cc", "property": "magnetic ground state among collinear orders", "method": {"name": "r²SCAN", "program": "dft", "known_error": "On metals of V to Ni other than oxides and halides in our tests, it told rightly whether a magnet has a net moment or is an antiferromagnet in 82 of 96, made strong magnets' net moments 14% too large on average, and gave moments to 13 of 22 that have no magnetic order. Its competing phases and elements may have used any of our builds. Put on one zero, their energies agreed within 0.13 meV per atom in nine of ten, but about one magnetic run in fifty ended in another state."}, "notes": ["The moments are spins alone, and a site's is that within a sphere whose radius is about 0.4 of its atom's shortest bond.", "A label such as C1 counts that element's sites, in the structure's order.", "The polarisation is averaged over about 0.1 eV.", "Moments that are too large can reverse the polarisation's sign, as they do in iron.", "In our tests r²SCAN made most magnetic metals' net moments too large, a few by over half. A weak moment can be several times too large, and even a large one may not be real."], "caution": "Some of these results are doubtful; see the notes after them.", "values": {"magnetic_order": "ferromagnetic", "kind_of_order_is_decided_in_this_method": true, "net_moment_μB_per_formula_unit": 2.3, "magnetisation_T": 0.46, "site_moments_μB": {"La": -0.11, "Mn": 2.58, "C1": -0.07, "C2": -0.08}, "spin_polarisation_at_fermi_level_percent": 4, "list_of_orders": [{"order": "parallel spins", "energy_meV_per_magnetic_atom": 0}, {"order": "spins opposed in half of the Mn–Mn pairs at 3.88 Å, half of the other Mn–Mn pairs at 3.94 Å and half of the bridged Mn–Mn pairs at 3.94 Å", "energy_meV_per_magnetic_atom": 76}, {"order": "spins opposed in half of the Mn–Mn pairs at 3.88 Å, none of the other Mn–Mn pairs at 3.94 Å and all of the bridged Mn–Mn pairs at 3.94 Å", "energy_meV_per_magnetic_atom": 87}, {"order": "spins opposed in all of the Mn–Mn pairs at 3.88 Å, all of the other Mn–Mn pairs at 3.94 Å and all of the bridged Mn–Mn pairs at 3.94 Å", "energy_meV_per_magnetic_atom": 138}]}, "structure": {"cell": {"a": 5.571, "b": 5.577, "c": 7.612, "beta": 101.42}, "sites": [["La", "4a", 0, 0.0657, 0], ["Mn", "4a", 0.0485, 0.4339, 0.701], ["C", "4a", 0.3204, 0.1868, 0.7819], ["C", "4a", 0.4682, 0.0814, 0.9329]], "relaxed_in": "r²SCAN", "starting_structure": "a calculated one from the Open Quantum Materials Database"}, "ground_state": {"method": "r²SCAN", "program": "dft", "energy_above_hull_meV_per_atom": 13}, "notes_on_the_results": {"notes": ["By their coarse meshes of k-points, the list's energies can be several meV off.", "Another structure of this formula, one built by analogy with a form of LaNiC₂, in space group Amm2, lies 9 meV per atom below the crystal.", "This is the lowest state found from 16 collinear starts. The list's distances and energies, per Mn, are from rougher runs with fewer k-points, on the structure relaxed from parallel spins. With the two compared states relaxed and with the full k-points, the best other state of short period (spins opposed in none of the Mn–Mn pairs at 3.88 Å, half of other Mn–Mn at 3.94 Å and half of bridged Mn–Mn at 3.94 Å) lies 82 meV per Mn higher. An order that turns over less often, as with two layers up and two down, or unevenly, as with one spin in four, lies closer to parallel spins, at +66 meV per Mn with the full k-points, but isn't counted as the best other state. The list leaves out further states, from +104 up."]}}